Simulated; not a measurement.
{"formula": "PtIn6Ge2", "space_group": "P-62m", "property": "plasma frequency and Fermi velocity", "method": {"name": "r²SCAN", "program": "The DFT code and BoltzTraP2 26.3.1", "known_error": "In our tests on 28 metals, its plasma frequencies missed the measured ones by 13% in the median and were mostly too high, most of all in the magnets Fe and FeSn, at 1.7 and 2.6 times the measured."}, "notes": ["BoltzTraP2 interpolated the bands from 576 irreducible k-points. The sums over the Fermi surface are at 300 K, without spin–orbit coupling. The plasma frequency is Drude's, unscreened. All electrons are taken to have one mean free path λ, which isn't calculated. Correlations that make electrons heavier are left out."], "values": {"plasma_frequency_eV": 5.52, "rms_fermi_velocity_1e5_m_per_s": 8.21, "resistivity_times_mean_free_path_1e-16_ohm_m2": 14.2, "lowest_plasma_frequency_eV": 5.23, "highest_plasma_frequency_eV": 6.05, "resistivity_times_mean_free_path_along_best_axis_1e-16_ohm_m2": 12.9, "resistivity_times_mean_free_path_along_worst_axis_1e-16_ohm_m2": 15.0}, "structure": {"cell": {"a": 7.44, "c": 4.243}, "sites": [["Pt", "1a", 0, 0, 0], ["In", "3f", 0.3864, 0, 0], ["In", "3g", 0.7463, 0, 0.5], ["Ge", "2d", "1/3", "2/3", 0.5]], "relaxed_in": "r²SCAN", "starting_structure": "a calculated one from the Alexandria database"}, "ground_state": {"method": "r²SCAN", "program": "dft", "energy_above_hull_meV_per_atom": 107, "magnetic_order": "none"}, "notes_on_the_results": {"notes": ["The plasma frequency is 5.23 eV in the ab plane and 6.05 along c, with a root mean square of 5.52. On their own k-mesh, these sums have 0.39 states per eV and atom at the Fermi level.", "The resistivity times λ is 15.0 × 10⁻¹⁶ Ω m² in the ab plane and 12.9 along c, with a harmonic mean of 14.2."]}, "run_times": {"this_property": ["r²SCAN single point with band energies (9 atoms, 243 k-points, bands at 48 k-points): 30 s on 4 vCPUs (Intel Xeon).", "r²SCAN single point with band energies, 6 runs (9 atoms, 243 k-points): from 13 s (bands at 108 k-points) to 64 s (bands at 320 k-points) on 16 vCPUs (Intel Xeon), summing to 3.4 min.", "BoltzTraP2, band interpolation and Boltzmann transport, 4 runs (9 atoms, 7 bands): from 10 s (108 irreducible k-points) to 18 s (576 irreducible k-points) on 4 vCPUs (AMD EPYC), summing to 53 s.", "Together these used 60 vCPU-minutes."]}}